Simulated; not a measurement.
{"formula": "CaPd6Cu6", "space_group": "Immm", "property": "orbital make-up of the electronic states", "method": {"name": "r²SCAN, with Löwdin's projections of the states", "program": "our DFT code", "known_error": "In our tests on 61 crystals, our DFT code and VASP agreed within 0.05 eV on a centre and 1 point on a share nine times in ten, but another choice of orbitals often changes a share by 10 to 60% of itself, and typically moves a centre by 0.1 eV, or by 0.3 for an early metal's d and 0.7 for a metal's p."}, "notes": ["Our DFT code projects the states on free atoms' orbitals, made orthogonal by Löwdin's method, and our own script averages over energy, so counts and shares are approximate.", "A shell's centre is the mean energy of the middle 80% of its filled states, over all its element's atoms, and its marks are the means around their 10% and 90% points. Its count includes its share of the bonds, so a formally empty shell has one too.", "Energies are from the Fermi level, and states are counted down to −12 eV. A shell may have gaps between its marks, so its centre is a mean and needn't be a level. Weight in a distant band can pull a mark far out, and the centre too.", "Densities of states are of both spins, and are converged to about 5%, except beside narrow peaks and in dips. Those at the Fermi level are averaged over about 0.1 eV, so beside a steep edge they take in its tail.", "The empty d shell of Ca is projected on for the shares, and not for the counts.", "The d shell of Ca is wide enough to take in part of the neighbours' states, so its weight at the Fermi level can be too high."], "caution": "Some of these results are doubtful; see the notes after them.", "values": {"filled_shells": {"Pd 4d": {"electrons_per_atom": 9.5, "centre_eV": -2.56, "lower_mark_eV": -4.5, "upper_mark_eV": -0.8}, "Cu 3d": {"electrons_per_atom": 9.8, "centre_eV": -2.58, "lower_mark_eV": -4.1, "upper_mark_eV": -1.1}}, "states_at_the_fermi_level_per_eV_per_atom": 0.28, "mean_states_per_eV_per_atom_in_ranges_from_the_fermi_level": {"−1.5 to 0 eV": 1.56, "−0.3 to 0 eV": 0.27, "0 to 0.3 eV": 0.31, "0 to 1.5 eV": 0.29}, "shares_at_the_fermi_level_percent": {"Pd 4d": 39, "Cu 3d": 14, "Ca 3d": 5, "the rest": 43}, "states_at_the_fermi_level_per_eV_per_atom_of_its_element": {"Ca 3d": 0.17, "Pd 4d": 0.24, "Cu 3d": 0.085}}, "structure": {"cell": {"a": 4.917, "b": 8.582, "c": 8.776}, "sites": [["Ca", "2a", 0, 0, 0], ["Pd", "4g", 0, 0.345, 0], ["Pd", "4h", 0, 0.3067, 0.5], ["Pd", "4i", 0, 0, 0.3486], ["Cu", "4j", 0.5, 0, 0.2354], ["Cu", "8k", 0.25, 0.25, 0.25]], "relaxed_in": "r²SCAN", "starting_structure": "a calculated one from the Alexandria database"}, "ground_state": {"method": "r²SCAN", "program": "our DFT code", "energy_above_hull_meV_per_atom": 0, "magnetic_order": "none"}, "notes_on_the_results": {"notes": ["Within 1.5 eV of the Fermi level the density of states, per eV and atom and averaged over about 0.1 eV, is highest (2.72) at −1.00 eV. Within 1.5 eV of the Fermi level it is lowest (0.24) at +1.40 eV.", "The rest of the states lies in shells that aren't named, such as most elements' outer s, or in no orbital, as between the atoms. At the Fermi level it is so large that the named shells are a poor description. Most metals' empty p shells aren't projected on, so their neighbours' counts and shares take in part of that weight."]}, "run_times": {"this_property": ["Our DFT code, r²SCAN single point with density of states, 2 runs (13 atoms, 8×8×8 k-mesh, 15×15×15 k-mesh for the density of states): 67 to 73 s each on 16 vCPUs (AMD EPYC).", "Of these, the runs added for the analysis of the shells (methods run: r²SCAN) used 18 vCPU-minutes.", "Of these, the runs added for the analysis of the Fermi level (methods run: r²SCAN) used 19 vCPU-minutes.", "A calculation may also rest on runs that weren't added for it."]}}